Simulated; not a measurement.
{"formula": "LaRuZn3", "space_group": "P2_1/m", "property": "plasma frequency and Fermi velocity", "method": {"name": "r²SCAN", "program": "The DFT code and BoltzTraP2 26.3.1", "known_error": "In our tests on 28 metals, its plasma frequencies missed the measured ones by 13% in the median and were mostly too high, most of all in the magnets Fe and FeSn, at 1.7 and 2.6 times the measured."}, "notes": ["BoltzTraP2 interpolated the bands from 865 irreducible k-points. The sums over the Fermi surface are at 300 K, without spin–orbit coupling. The plasma frequency is Drude's, unscreened. All electrons are taken to have one mean free path λ, which isn't calculated. Correlations that make electrons heavier are left out."], "values": {"plasma_frequency_eV": 3.74, "rms_fermi_velocity_1e5_m_per_s": 4.64, "resistivity_times_mean_free_path_1e-16_ohm_m2": 17.2, "lowest_plasma_frequency_eV": 2.43, "highest_plasma_frequency_eV": 5.43, "resistivity_times_mean_free_path_along_best_axis_1e-16_ohm_m2": 8.61, "resistivity_times_mean_free_path_along_worst_axis_1e-16_ohm_m2": 38.2}, "structure": {"cell": {"a": 5.471, "b": 5.227, "c": 6.287, "beta": 94.18}, "sites": [["La", "2e", 0.136, 0.25, 0.2054], ["Ru", "2e", 0.8724, 0.25, 0.6526], ["Zn", "2e", 0.6022, 0.25, 0.9631], ["Zn", "4f", 0.3397, 0.0122, 0.6632]], "relaxed_in": "r²SCAN", "starting_structure": "a calculated one from the Alexandria database"}, "ground_state": {"method": "r²SCAN", "program": "dft", "energy_above_hull_meV_per_atom": 85, "magnetic_order": "none"}, "notes_on_the_results": {"notes": ["The plasma frequency is 5.43 eV along b, 2.59 at 14° from [101] and 2.43 at 22° from [10−1], with a root mean square of 3.74. On their own k-mesh, these sums have 0.45 states per eV and atom at the Fermi level.", "The resistivity times λ is 8.61 × 10⁻¹⁶ Ω m² along b, 31.6 at 12° from the normal to the ab plane and 38.2 at 12° from a, with a harmonic mean of 17.2."]}, "run_times": {"this_property": ["r²SCAN single point with band energies, 5 runs (10 atoms, 252 k-points): from 11 s (bands at 129 k-points) to 23 s (bands at 865 k-points) on 16 vCPUs (AMD EPYC), summing to 80 s.", "BoltzTraP2, band interpolation and Boltzmann transport, 3 runs (10 atoms): from 3 s (5 bands, 129 irreducible k-points) to 5 s (6 bands, 865 irreducible k-points) on 4 vCPUs (AMD EPYC), summing to 12 s.", "Together these used 22 vCPU-minutes."]}}